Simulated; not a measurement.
{"material": "amorphous B₆₃Sr₃₇ oxide", "nominal_atomic_percent": {"B": 27.21, "O": 56.8, "Sr": 15.98}, "how_its_cells_were_made": "The learned potential PET-MAD-S 1.6 cooled 6 melts of about 100 atoms (starting temperature 2800 to 3200 K) at 78 to 89 K/ps, with its pressure corrected to DFT's, to 45% of their starting temperature, and then to 300 K in a few ps. VASP, in r²SCAN+rVV10 without spin, then relaxed each glass's atoms and volume at 0 K. Springs kept the hot anions from pairing. So fast a quench leaves more disorder than a real glass has, and the composition may really crystallise or unmix.", "caution": "Some of these results are doubtful; see the notes after them.", "cell": "Number 6 of 6. One cell's values scatter about the glass's.", "atoms_in_the_cell": {"B": 28, "O": 58, "Sr": 16}, "structure": {"method": "A learned potential's quench, last relaxed in r²SCAN+rVV10 by our DFT code.", "cubic_cell_side_angstrom": 10.903, "positions_angstrom": {"B": [[8.85, 9.23, 1.87], [10.12, 2.51, 1.35], [0.12, 5.98, 9.6], [4.15, 10.5, 6.79], [7.98, 6.13, 4.21], [10.33, 2.96, 7.22], [6.9, 1.25, 2.6], [3.66, 4.84, 9.78], [0.5, 5.7, 4.89], [7.93, 0.83, 4.94], [3.52, 4.94, 7.4], [6.65, 1.21, 9.51], [1.3, 9.97, 8.82], [6.64, 4.89, 2.38], [7.44, 6.55, 0.76], [5.74, 5.13, 8.52], [10.64, 9.27, 7.92], [10.35, 5.48, 7.14], [4.93, 8.37, 7.48], [2.01, 7.8, 9.91], [7.47, 10.71, 0.47], [2.14, 10.2, 3.84], [2.63, 1.25, 2.3], [4.62, 2.24, 3.73], [2.52, 1.1, 7.75], [4.01, 9.29, 2.55], [6.46, 8.73, 1.7], [2.05, 6.66, 3.2]], "O": [[7.19, 5.0, 3.67], [7.69, 8.79, 2.51], [5.78, 8.38, 8.5], [2.9, 4.97, 8.62], [4.87, 7.61, 6.37], [0.09, 6.21, 6.19], [1.7, 6.54, 1.93], [5.39, 4.5, 2.22], [5.36, 10.77, 6.34], [5.33, 8.86, 2.66], [3.5, 9.81, 3.78], [10.7, 10.12, 9.05], [9.62, 3.46, 2.01], [3.33, 2.12, 3.16], [7.33, 6.97, 5.01], [1.77, 0.38, 2.99], [10.19, 5.97, 8.42], [1.9, 9.22, 9.9], [8.77, 10.2, 0.9], [3.29, 9.21, 1.45], [8.48, 6.87, 10.89], [10.26, 2.67, 8.53], [7.03, 5.39, 8.42], [10.67, 2.14, 6.22], [5.3, 1.14, 9.63], [4.74, 2.95, 4.84], [5.06, 5.05, 9.74], [3.2, 7.27, 10.01], [7.72, 1.86, 5.79], [7.1, 1.11, 1.26], [7.9, 1.13, 3.52], [9.55, 8.9, 7.29], [1.09, 9.14, 7.6], [6.42, 9.73, 0.68], [3.31, 6.73, 3.7], [7.53, 0.21, 9.98], [7.25, 2.23, 8.81], [0.56, 4.45, 4.5], [10.05, 8.72, 2.23], [4.95, 4.76, 7.4], [7.48, 5.24, 1.3], [1.94, 0.35, 8.75], [3.85, 9.37, 7.53], [9.28, 6.09, 3.93], [5.59, 1.58, 2.97], [0.02, 4.94, 10.42], [1.25, 9.6, 4.59], [0.76, 7.17, 9.82], [10.67, 1.65, 0.62], [9.8, 4.27, 6.81], [6.37, 7.33, 1.13], [2.91, 5.11, 6.24], [2.62, 2.43, 7.83], [3.17, 4.3, 10.89], [0.99, 6.79, 4.18], [3.11, 0.52, 6.61], [2.68, 1.33, 0.98], [8.29, 10.49, 5.29]], "Sr": [[7.97, 7.64, 8.68], [3.99, 6.45, 1.24], [0.64, 10.19, 0.92], [9.9, 8.55, 4.73], [4.82, 2.6, 0.68], [1.41, 2.82, 9.96], [10.3, 6.14, 1.7], [4.39, 9.7, 10.13], [2.1, 2.85, 5.38], [6.28, 9.11, 4.84], [5.05, 5.55, 4.92], [2.44, 7.83, 5.95], [5.56, 2.21, 7.01], [9.22, 3.45, 4.47], [8.61, 4.09, 9.72], [8.94, 0.61, 7.71]]}}, "density": {"method": "The volume that VASP's r²SCAN+rVV10 gave after the learned potential's quench.", "known_error": "It was 4% from the measured density (root mean square) in 45 oxide glasses and dense films.", "g_per_cm3": 3.37}, "thermal_conductivity": {"method": "Calculated by the harmonic theory of Allen and Feldman, in r²SCAN+rVV10 without spin, by our plane-wave PAW DFT code. That relaxed the cell's atoms again at its volume, to 0.003 eV/Å, and found its force constants by perturbation theory, at 500 eV and Γ. They were interpolated to 4×4×4 wavevectors, with the long-ranged forces of the Born charges. A mode's diffusivity sums its couplings to the others by the heat flux, and we gave that sum's delta function a Gaussian's standard deviation of 1.4 meV, which is four spacings of the lower half of the modes. The modes have Bose–Einstein statistics, and the structure is frozen at every temperature. Anharmonicity, the long free paths of sound waves, any electrons' heat and a film's interfaces are left out.", "known_error": "It usually reads low, and it failed its check on films. For about 55 bulk oxide glasses at room temperature, it gave a median 0.8 of the measured value, and 0.65 to 1.1 for eight in ten. About a quarter of those were measured as diffusivities, which we multiplied by our own heat capacities. For 19 oxide and nitride films the median was 0.8 too, but that range was 0.5 to 1.6, and it predicted the changes between one laboratory's films no better than assuming none. In–Zn and In–Ga–Zn oxides read 0.45 to 0.75, and no oxide of Hf or Zr could be checked. Other temperatures are nearly unchecked, and the cold values can be much lower still, as Si₃N₄'s was at 100 K.", "at_300_k_w_per_m_k": 0.467, "along_x_y_and_z_at_300_k_w_per_m_k": [0.492, 0.463, 0.447], "by_temperature_w_per_m_k": {"100 K": 0.334, "150 K": 0.396, "200 K": 0.429, "250 K": 0.451, "300 K": 0.467, "400 K": 0.493, "500 K": 0.512, "600 K": 0.527}}, "dielectric_response": {"method": "Perturbation theory in r²SCAN+rVV10 by our DFT code, on a shifted 2×2×2 mesh, with the ions' part from the harmonic modes at Γ. One soft mode can dominate that part in a cell.", "known_error": "These weren't themselves checked against measurements. In 356 oxide cells both constants were a median 2% above those of a method in VASP, whose static constant erred by about 25% against measured oxides. That one was 1.6 to 1.8 times too high for five of nine films with much La or Zr, and only 0.4 to 0.6 of the four highest measured constants, those of Nb₂O₅, SrTa₂O₆, LaLuO₃ and a bismuth borate.", "electronic_dielectric_constant": 2.64, "static_dielectric_constant": 8.92, "mean_born_charges_e": {"B": 2.08, "O": -1.68, "Sr": 2.45}}, "notes_on_the_results": {"caution": ["In this cell, as last relaxed in r²SCAN+rVV10 by our DFT code, boron has only two neighbours within 2 Å at 1 of 28 sites. The learned potential's fast quench often leaves such atoms, which a real glass needn't have. In r²SCAN+rVV10, cells with them typically have a harmonic mode at 1,800 to 2,100 cm⁻¹, which cells without them lack."]}, "run_times": ["r²SCAN+rVV10 relaxation, perturbation theory with a field and Allen–Feldman sums in our DFT code (102 atoms): 438 s on 16 vCPUs (AMD EPYC)."]}